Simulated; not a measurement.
{"formula": "FrLuMo2O8", "space_group": "P-3m1", "property": "lattice thermal conductivity", "of": {"temperature_K": 600}, "method": {"name": "the phonons' Boltzmann equation with three-phonon, four-phonon and isotope scattering, and wave-like tunnelling between branches, on forces from r²SCAN+U", "program": "The DFT code, phono3py 4.13 and FourPhonon 1.3, with our own scripts for the force constants", "known_error": "In our tests near 300 K, some in PBEsol, crystals that were too anharmonic for this method or had imaginary modes came out at 0.3 to 4 times the measured value."}, "notes": ["The crystal is taken as perfectly ordered, and any mixing of its elements on one kind of site, as in a solid solution, would usually lower the conductivity, and greatly if their masses differ widely.", "An element's sites are numbered in the order in which the structure lists them.", "Fr is taken as one isotope, and the defects that radioactive decay leaves in a real crystal, which lower its conductivity, are left out.", "Wavevectors q are in the reciprocal axes of the conventional cell.", "The vibrations are calculated without spin–orbit coupling, which can shift them with such heavy atoms.", "The remaining notes are on the crystal's structure and ground state.", "Nearly all the compounds of Fr from which the hull is built are copies of like elements' compounds, so a missing competing phase is likelier than usual.", "In our tests on oxides, the gap in r²SCAN with a U missed measured ones by 0.5 eV on average, and was about as often too wide as too narrow.", "With spin–orbit coupling a gap in r²SCAN+U is usually too narrow, so it needn't be nearer the real one than the gap without."], "caution": "Some of these results are doubtful; see the notes after them.", "values": {"conductivity_W_per_m_K": null}, "structure": {"cell": {"a": 5.968, "c": 8.382}, "sites": [["Fr", "1a", 0, 0, 0], ["Lu", "1b", 0, 0, 0.5], ["Mo", "2d", "1/3", "2/3", 0.2763], ["O", "2d", "1/3", "2/3", 0.0707], ["O", "6i", 0.1699, 0.8301, 0.3435]], "relaxed_in": "r²SCAN+U (U = 2.7 eV on Mo)", "starting_structure": "a guess, made by putting other elements into another crystal's structure, with its cell estimated from like compounds, by learned potentials and a fit to DFT's volumes"}, "ground_state": {"method": "r²SCAN+U", "program": "dft", "energy_above_hull_meV_per_atom": 7, "magnetic_order": "none"}, "notes_on_the_results": {"notes": ["The conductivity isn't settled, since at 600 K the calculated widths of its phonons are on average 46.6% of their frequencies, counting none as over 100%, and we trust this perturbation theory only up to 8%. Without four-phonon scattering, whose calculated rates are unsure once they are so high, the mean width would be 13.4%. The fitted force constants give no imaginary phonon.", "The solution itself came to 0.66 W/(m K), as a mean over directions. That and the figures below may be far off, and count as no values. In our tests, crystals that were too anharmonic mostly came out at 0.4 to 0.9 times their measured conductivities, but CuI at 4 times. The force constants were fitted to the forces in 90 randomly displaced supercells, with Born charges found by perturbation theory with r²SCAN+U.", "By direction, the solution came to 0.67 W/(m K) in the plane of a and b, and 0.63 along c.", "The heat capacity is 1.76 MJ/(m³ K). In displacements as large as classical thermal motion's, the cubic forces are 22% of the harmonic ones. The strongest bonds set that figure, which says little of a loosely held atom. Over all the modes, most of which carry little heat, the phonons' widths are on average 46.6% of their frequencies, and would be 13.4% without four-phonon scattering. Four-phonon collisions make 68% of the scattering of those that carry the heat.", "Half of the heat is carried by phonons below 52 cm⁻¹, and nine tenths below 839, in a spectrum that reaches 974 and whose widest gap runs from 376 to 808. Half is carried by free paths of over 0.27 nm, in modes that hold 3.5% of the heat capacity. Half is carried by phonons that are faster than 1.6 km/s, and half by those that live longer than 0.19 ps. These medians follow whichever modes still carry the heat, so more scattering can raise them.", "By frequency, in steps of 100 cm⁻¹ from zero, the shares of the heat are 63, 10, 5, 11, 0, 0, 0, 0 and 9%, with 2% above 900. By branch, counted from the lowest at each wavevector, the first 6 carry 10, 17, 16, 4, 4 and 4%, and the other 30 together 45%.", "These are the 8 modes with the largest shares of the heat on this mesh of 847 wavevectors, each with its number of equivalent wavevectors, its frequency, speed and lifetime, and their joint share: branch 3 at q = (1/11, 0, 0), ×6, 22 cm⁻¹, 3.4 km/s, 1.9 ps, 6.3%; branch 2 at q = (1/11, 0, 0), ×6, 11 cm⁻¹, 1.7 km/s, 6.6 ps, 5.5%; branch 3 at q = (0, 0, 1/7), ×2, 14 cm⁻¹, 2.3 km/s, 4.3 ps, 2.3%; branch 2 at q = (1/11, 0, 1/7), ×6, 14 cm⁻¹, 1.5 km/s, 3.0 ps, 1.8%; branch 3 at q = (1/11, 0, 1/7), ×6, 26 cm⁻¹, 2.9 km/s, 0.74 ps, 1.6%; branch 1 at q = (0, 0, 1/7), ×2, 10 cm⁻¹, 1.7 km/s, 4.8 ps, 1.5%; branch 2 at q = (0, 0, 1/7), ×2, 10 cm⁻¹, 1.7 km/s, 4.8 ps, 1.5%; branch 2 at q = (1/11, 1/11, 0), ×6, 21 cm⁻¹, 1.8 km/s, 2.1 ps, 1.4%. The modes nearest Γ also stand for the longer waves that the mesh misses, so their shares, and those of the lowest frequencies, depend on the mesh. The four-phonon rates are sampled at random, so the lifetime and share of a mode that is scattered mostly that way can be far off.", "It would be 47% higher without four-phonon scattering, the same with one isotope of each element, and the same by relaxation times, which treat every collision as resisting the flow. Tunnelling between modes gives 89% of it, or 0.59 W/(m K), which is left out of the shares of the heat above. In grains of 100 nm, whose walls scatter every phonon, it is 0.66 W/(m K), or 100% as much. That includes 0.59 W/(m K) of tunnelling, which was calculated again with the walls' scattering added to the modes' widths. Of the heat in those grains, tunnelling aside, half is carried below 53 cm⁻¹ and nine tenths below 840, and the lowest three branches carry 42%. With tunnelling, the conductivity within such a grain is 0.67 W/(m K) along a, 0.67 along b and 0.63 along c. Tunnelling isn't calculated again for the mean values without four-phonon scattering and with one isotope of each element, but is held at 0.59 W/(m K).", "By the fitted force constants, the lowest optical mode at Γ is 28 cm⁻¹, moving the atoms mostly perpendicular to c, with 100% of its kinetic energy on O (100% on O2); and the lowest mode of the waves that double the cell, at L, is 22 cm⁻¹, moving the atoms mostly perpendicular to c, with 70% of its kinetic energy on Fr and 25% on O (23% on O2). Under 40 cm⁻¹ the fit can be off by tens of cm⁻¹, and can hide a weak instability. A mode can be low because its atoms are heavy, so these shares needn't show which atom is held most loosely.", "At 600 K its phonons are strongly damped. Heat then also shifts their frequencies, which is left out, and can change the value by a third or more. The widths and the four-phonon share may be too high, and the conductivity too low, since the crystal has stiff bonds, with phonons up to 974 cm⁻¹, and where such bonds swing, as in a molecular ion, this method can overstate four-phonon scattering.", "A separate calculation of its harmonic spectrum, by frozen waves, found no imaginary mode at its own wavevectors.", "The remaining notes are on the crystal's structure and ground state.", "The crystal lies 7 meV per atom above another structure of this formula, one built by analogy with a form of CsTmMo₂O₈, in space group P2/c."]}, "run_times": {"this_property": ["Drawing of randomly displaced supercells: 1 s on 4 vCPUs (AMD EPYC).", "r²SCAN+U single point, 42 runs (60 atoms): from 39 s to 89 s (both of those: 4 k-points) on 16 vCPUs (Intel Xeon), summing to 38 min.", "r²SCAN+U single point, 52 runs: from 63 s (36 atoms, 4 k-points) to 6.0 min (60 atoms, 2 k-points) on 4 vCPUs (Intel Xeon), summing to 2.2 h.", "r²SCAN+U DFPT permittivity and Born charges with their ground state (12 atoms, 36 k-points, 48-point k-mesh for the field's response in a reduced basis, 288-point k-mesh for the sum of the electric susceptibility): 2.4 min on 16 vCPUs (Intel Xeon).", "phono3py and FourPhonon, phonon Boltzmann transport with three-phonon scattering and randomly sampled four-phonon processes, after a fit of force constants to given forces (12 atoms, 847 three-phonon q-points): 4.4 min on 16 vCPUs (AMD EPYC).", "Together these used 21 vCPU-hours."]}}